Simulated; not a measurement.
{"formula": "HfIrSb", "space_group": "F-43m", "property": "Seebeck coefficient against doping and temperature", "of": {"carriers": "electrons"}, "method": {"name": "Boltzmann equation at a constant relaxation time, on r²SCAN's bands with spin–orbit coupling", "program": "The DFT code and BoltzTraP2 26.3.1", "known_error": "In our only tests with gaps over 1 eV in r²SCAN, on three oxides and TiCoSb, whose gaps reach 2.2 eV, it fell short of all 14 measured coefficients, typically by a third."}, "notes": ["BoltzTraP2 interpolated the bands from 98 k-points that symmetry leaves distinct, and misses further points near the edges by about 2 meV.", "Each mass is that of one parabolic band with as many electrons and the same conductivity or Seebeck coefficient.", "While one sign of carrier conducts, the coefficient depends on how the relaxation time changes with energy, and not on its length. The second set of values has scattering in proportion to the density of states, which in doped crystals missed measurements by more, nearly always falling short, and sometimes had the wrong sign.", "Doping only moves the Fermi level in the static crystal's bands, which is crude at 10²¹ per cm³. Phonon drag and polarons are left out, and whether the crystal can be so doped or so heated isn't calculated.", "The remaining notes are on the crystal's structure and ground state.", "The gap in r²SCAN is typically 20 to 30% too narrow, by our tests.", "With spin–orbit coupling a gap in r²SCAN is usually too narrow, so it needn't be nearer the real one than the gap without."], "caution": "Some of these results are doubtful; see the notes after them.", "structure": {"cell": {"a": 6.299}, "sites": [["Hf", "4a", 0, 0, 0], ["Ir", "4c", 0.25, 0.25, 0.25], ["Sb", "4b", 0.5, 0.5, 0.5]], "relaxed_in": "r²SCAN", "starting_structure": "a calculated one from the Open Quantum Materials Database"}, "values": {"net_doping_per_cm3": [1e+18, 1e+19, 1e+20, 1e+21], "seebeck_coefficient_microvolt_per_K": {"300 K": [-307, -135, -45, null], "600 K": [-413, -226, -103, -127], "900 K": [-513, -324, -188, -168]}, "seebeck_coefficient_with_scattering_by_density_of_states_microvolt_per_K": {"300 K": [-245, -80, -6, null], "600 K": [-338, -151, -23, 62], "900 K": [-407, -215, -58, 37]}, "conductivity_over_relaxation_time_1e18_per_ohm_m_s": {"300 K": [0.11, 0.95, 6.1, null], "600 K": [0.085, 0.8, 5.7, 28], "900 K": [0.063, 0.61, 4.7, 26]}, "undoped_seebeck_coefficient_microvolt_per_K": {"600 K": -296, "900 K": -122}, "undoped_seebeck_coefficient_with_scattering_by_density_of_states_microvolt_per_K": {"600 K": -886, "900 K": -575}, "undoped_conductivity_over_relaxation_time_1e18_per_ohm_m_s": {"600 K": 4.3e-05, "900 K": 0.0035}, "undoped_carriers_of_each_sign_per_cm3": {"600 K": 330000000000000.0, "900 K": 3.4e+16}, "fermi_level_above_the_conduction_band_bottom_eV": {"300 K": [-0.02, 0.06, 0.24, null], "600 K": [-0.12, 0.01, 0.21, 0.46], "900 K": [-0.25, -0.07, 0.15, 0.41]}, "conductivity_mass_in_electron_masses": {"300 K": [0.27, 0.3, 0.46, null], "600 K": [0.33, 0.35, 0.5, 1.0], "900 K": [0.45, 0.46, 0.6, 1.1]}, "seebeck_mass_in_electron_masses": {"300 K": [0.23, 0.24, 0.33, null], "600 K": [0.27, 0.28, 0.4, 2.4], "900 K": [0.39, 0.41, 0.62, 2.4]}, "highest_power_factor_over_relaxation_time_1e10_W_per_m_K2_s": {"300 K": 14, "600 K": 45, "900 K": 73}, "doping_at_that_power_factor_per_cm3": {"300 K": 9e+20, "600 K": 1e+21, "900 K": 1e+21}, "seebeck_coefficient_at_that_power_factor_microvolt_per_K": {"300 K": -71, "600 K": -127, "900 K": -168}, "with_a_coefficient_of_at_least_100_microvolt_per_K": {"highest_power_factor_over_relaxation_time_1e10_W_per_m_K2_s": {"300 K": 1.7}, "doping_at_that_power_factor_per_cm3": {"300 K": 1e+19}, "seebeck_coefficient_at_that_power_factor_microvolt_per_K": {"300 K": -137}}, "gap_of_these_bands_eV": 1.17}, "ground_state": {"method": "r²SCAN", "program": "dft", "energy_above_hull_meV_per_atom": 0, "magnetic_order": "none"}, "notes_on_the_results": {"notes": ["The bands have a gap of 1.17 eV, against a gap of 1.32 eV without spin–orbit coupling.", "Within 0.3 eV of their bottom, the conduction bands have minima at Γ (one valley).", "The undoped values hang on the gap, and the coefficient above all on the assumption that electrons and holes have the same relaxation time. At 600 and 900 K they hold only for a perfect crystal, since a real one's defects can outnumber so few carriers. At 600 K the coefficient can be tens of μV/K off, since the sums count no state over 18 kT from the Fermi level. At 300 K the gap is too wide for the sums to give them.", "A null Seebeck coefficient at one doping is where the Fermi level would lie over 0.5 eV beyond the gap, which wasn't calculated.", "The highest power factor is sought among the dopings of 10¹⁷ to 10²¹ per cm³ that give the coefficient the carriers' own sign, and leave the Fermi level within 0.5 eV of the gap. At 300, 600 and 900 K it is still rising at one of those limits. At 300 K its coefficient is under 100 μV/K in size, so the carriers' own conduction of heat would leave a poor thermoelectric."]}, "run_times": {"this_property": ["r²SCAN+SOC single point with band energies, 4 runs (3 atoms, 5×5×5 k-mesh): from 6 s (bands at 2 k-points) to 11 s (bands at 62 k-points) on 4 vCPUs (AMD EPYC), summing to 35 s.", "BoltzTraP2, band interpolation and Boltzmann transport (3 atoms, 10 bands, 98 irreducible k-points): 17 s on 4 vCPUs (AMD EPYC).", "BoltzTraP2, band interpolation and search for valleys (3 atoms, 10 bands, 98 irreducible k-points): 26 s on 4 vCPUs (Intel Xeon).", "Together these used 5.2 vCPU-minutes."]}}